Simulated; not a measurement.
{"property": "core-level binding energies and their shifts (XPS)", "surface": "α-cristobalite SiO₂(101) with 4.9 single silanols per nm²", "species": "hexyne (3-hexyne), adsorbed whole. No atom of it is within bonding distance of the surface, and it has no ordinary hydrogen bond.", "structure_from": "r²SCAN+rVV10 in our DFT code relaxed it, after a search with a learned potential. It's the lowest structure found in which the adsorbate stays whole, and its reactions, which may lead lower, weren't searched for. In that functional it lies at -0.72 eV from the clean slab and the free adsorbate.", "series": ["Core levels after adsorption of hexyne on hydroxylated crystalline oxides, changing the oxide", "Core levels after adsorption of hexyne on the metals, nitrides and oxides that meet in selective deposition, changing the surface"], "slab": "The slab was cut from the bulk crystal, with two sheets of tetrahedra. Its lowest layers are held at the bulk's places, and their cut bonds are capped with H. Its top was annealed with the learned potential PET-MAD-S 1.6, and r²SCAN+rVV10 then chose among several forms. Here its cell has 64 O, 32 Si, 26 H and 6 C in all, on 1.63 nm², which makes 0.61 of the added species per nm².", "definition": "A binding energy is the energy that takes one electron out of that atom's core shell, with the other electrons relaxed and the nuclei held, as in the main line of an X-ray photoelectron spectrum (XPS). It counts from the clean face's vacuum level, with the substrate's own lines held where they are on the clean face, as spectra are aligned in practice. A measured spectrum counts from the sample's Fermi level, and so lies several eV lower, so it's the distances between the lines here, the substrate's included, that compare with one. A shift is this line less the other, so that a positive one is a higher binding energy. Its initial-state part is the change in the depth of the shell's Kohn–Sham level without a hole, and its final-state part is the rest, which is negative where the hole is better screened. Satellites, multiplets and vibrations are left out.", "method": "Plane-wave PAW DFT in VASP 6.6.1, in r²SCAN, HSE06 and PBEsol, all on that one structure, with a cutoff of 450 eV, real-space projectors, Gaussian smearing of 0.05 eV, the Γ point, and the Coulomb kernel cut off across the vacuum. The PAW files are O, Si_GW, H and C. Each energy is the difference of two self-consistent total energies, with and without the hole (ΔSCF). The hole is spherical and has no spin, and the rest of the core is frozen. The runs have no spin. The electron leaves the slab. Our own classical correction turns the thin slab, with a hole in every cell, into a thick solid with one hole. It treats the hole as a charge in a layered dielectric (after Komsa and Pasquarello, Phys. Rev. Lett. 110, 095505, 2013), whose permittivity is the slab's own answer to a field in r²SCAN. With a hole the bands' fillings are held, with few or no empty bands, so VASP's warnings of too few bands and of their order are expected. The energy is minimised until a step gains under 3 meV, or for at most 16 steps (twice, if those still gain over 30), in PBEsol from the ground state's orbitals, and then in each other functional from the last one's. That aims at the state which grows out of the ground state, though where the hole pulls an empty level down, electrons can drift into it. Charges are Bader's, from critic2, and count the hole's own. They're only a rough guide to a shift, since a hole makes its atom's basin swell, and the border between two atoms of one element moves easily. So a species' gain of Bader electrons overstates what the hole draws from the slab, most of all where its atom is bonded to the surface. A bond here is a distance within about 0.4 Å of the sum of two covalent radii.", "scale": "The calculation gives only differences, so each functional is made to match one measured line of each element, which no shift depends on: C 1s at 290.84 eV in CH4 gas (as given by Wang and Chong, 2025); O 1s at 539.9 eV in H2O gas (as given by Ozaki et al., 2016); Si 2p3/2 at 107.1 eV in SiH4 gas (our estimate from the 107.3 eV that Ozaki et al., 2016 give for Si 2p, which we take for the doublet's centre).", "known_errors": "Our lab check was on OH, water and small molecules on oxides, half of them on TiO₂. r²SCAN missed 14 measured shifts between two lines of one element in one sample by 0.30 eV on average, or 11% of their mean size (HSE06 by 0.31 eV and PBEsol by 0.29 eV), and by 1.1 at most, and had the right sign in 14 of the 14 of 0.2 eV or more. It missed 4 distances between lines of unlike elements by 0.34 eV on average, or 0.16% (HSE06 by 0.26 eV and PBEsol by 0.53 eV), and by 0.5 at most. That met our own marks. It had no case like this one, with such a species on this sort of substrate, so these values' errors may be larger. On the molecules by which we chose the PAW files, r²SCAN's shifts differed on average from those of all-electron PySCF, whose whole core relaxes, by 0.05 eV for C (1%; 10 molecules; 0.03 eV in the final-state part alone), 0.03 eV for O (2%; 8 molecules; 0.05 eV in the final-state part alone) and 0.18 eV for Si (7%; 6 molecules; 0.11 eV in the final-state part alone). In tests on a few insulators and semiconductors, a line moved by 0.03 eV on average and 0.16 at most with the holes twice as far apart, at the same coverage (21 holes, in PBEsol); by 0.03 eV on average and 0.10 at most with a thicker slab (9 holes, in PBEsol); by 0.01 eV on average and 0.08 at most with a finer k-mesh (15 holes, in PBEsol); by 0.03 eV on average and 0.13 at most with a cutoff of 600 eV and exact projectors (9 holes, in r²SCAN). Between our thin slabs of one compound, the distance of the substrate's own lines from each other varies by up to about 0.4 eV (0.7 in SrTiO₃). No shift of a surface species from a free molecule was checked against measurements, and such a one also has the error of the face's vacuum level. The lines are for this coverage, and include the field of the species in the other cells. In three PBEsol tests outside metals, a quarter of the coverage moved a line by 0.14 to 0.37 eV, or 14 to 27% of the species' change to the vacuum level. A line also depends on its structure: bonds 0.02 Å shorter moved one molecule's Hf 4f by 0.22 eV.", "substrate": {"about": "Its own lines are of a hole on one atom near the clean slab's middle, which is only 4 Å under its outermost atoms, moved by their initial-state shifts to the mean of that element's atoms there.", "binding_energy_eV": {"Si 2p3/2": {"r²SCAN": 108.64, "HSE06": 108.69, "PBEsol": 108.4}, "O 1s": {"r²SCAN": 537.97, "HSE06": 537.95, "PBEsol": 537.94}}, "electronic_permittivity_in_the_slab's_middle_in_r²SCAN": 2.2, "change_of_the_vacuum_level_from_the_clean_face's_in_r²SCAN_eV": -0.21}, "lines": [{"line": "C 1s", "atom": "C1", "which_is": "C in hexyne (which has no bond to the surface), bonded to 3 H and C", "atoms_like_it_with_itself": 2, "bond_lengths_ang": {"H": [1.09, 1.09, 1.09], "C": [1.53]}, "height_over_the_clean_face's_outermost_heavy_atom_ang": 1.8, "binding_energy_eV": {"r²SCAN": 290.14, "HSE06": 290.15, "PBEsol": 290.11}, "shifts": [{"from": "free hexyne's C bonded to 3 H and C", "eV": {"r²SCAN": -0.45, "HSE06": -0.46, "PBEsol": -0.5}, "initial-state_part_in_r²SCAN_eV": 0.21, "final-state_part_in_r²SCAN_eV": -0.66}], "in_r²SCAN": {"bader_charge_without_and_with_the_hole_e": [0.01, -1.09], "species'_gain_of_bader_electrons_with_the_hole": 0.04, "range_of_the_like_atoms'_initial-state_shifts_from_this_one_eV": [0.0, 0.21], "correction_for_the_hole's_images_already_included_eV": 2.26}}, {"line": "C 1s", "atom": "C2", "which_is": "C in hexyne (which has no bond to the surface), bonded to 2 H and 2 C", "atoms_like_it_with_itself": 2, "bond_lengths_ang": {"H": [1.09, 1.1], "C": [1.46, 1.53]}, "height_over_the_clean_face's_outermost_heavy_atom_ang": 1.6, "binding_energy_eV": {"r²SCAN": 290.97, "HSE06": 290.98, "PBEsol": 290.93}, "shifts": [{"from": "free hexyne's C bonded to 2 H and 2 C", "eV": {"r²SCAN": -0.31, "HSE06": -0.32, "PBEsol": -0.36}, "initial-state_part_in_r²SCAN_eV": 0.39, "final-state_part_in_r²SCAN_eV": -0.7}], "in_r²SCAN": {"bader_charge_without_and_with_the_hole_e": [0.21, -1.08], "species'_gain_of_bader_electrons_with_the_hole": 0.05, "correction_for_the_hole's_images_already_included_eV": 2.23}}, {"line": "C 1s", "atom": "C3", "which_is": "C in hexyne (which has no bond to the surface), bonded to 2 C", "atoms_like_it_with_itself": 2, "bond_lengths_ang": {"C": [1.21, 1.46]}, "height_over_the_clean_face's_outermost_heavy_atom_ang": 1.7, "binding_energy_eV": {"r²SCAN": 289.93, "HSE06": 290.03, "PBEsol": 290.02}, "shifts": [{"from": "free hexyne's C bonded to 2 C", "eV": {"r²SCAN": 0.13, "HSE06": 0.13, "PBEsol": 0.09}, "initial-state_part_in_r²SCAN_eV": 0.84, "final-state_part_in_r²SCAN_eV": -0.71}], "in_r²SCAN": {"bader_charge_without_and_with_the_hole_e": [null, -1.3], "species'_gain_of_bader_electrons_with_the_hole": 0.07, "correction_for_the_hole's_images_already_included_eV": 2.23}}], "agreement_of_the_functionals": {"shifts_whose_sign_they_agree_on": 2, "shifts_whose_sign_they_disagree_on": 0, "other_shifts_within_0.1_eV_of_zero_in_one_or_more": 1, "their_mean_span": "0.05 eV, or 16% of the shifts' mean size"}, "structure": {"about": "In Å, with z along the outward normal. The atoms with lines are numbered, and the rest of the species and the slab's nearest atoms follow.", "cell_ang": [[12.857, 0.0, 0.0], [-2.052, 12.692, 0.0], [0.0, 0.0, 21.0]], "atoms": ["C1 0.00 0.00 0.00", "C2 -0.05 1.52 -0.22", "C3 -1.40 2.05 -0.16", "C -4.05 4.43 -0.23", "C -3.92 2.92 -0.04", "C -2.55 2.45 -0.11", "H -3.51 4.98 0.54", "H -5.10 4.73 -0.20", "H -3.65 4.74 -1.20", "H -4.52 2.40 -0.79", "H -4.33 2.64 0.94", "H 0.40 1.76 -1.18", "H 0.57 2.02 0.54", "H -0.39 -0.26 0.98", "H 1.03 -0.35 -0.08", "H -0.60 -0.51 -0.75", "H -1.36 3.76 -1.41", "O 2.61 1.04 -2.11", "O -5.32 3.07 -3.17", "O -1.61 -0.12 -3.17", "O -4.13 5.40 -3.75", "O -0.44 2.23 -3.72", "H 1.60 4.22 -1.54", "H -3.79 7.44 -1.84", "O -6.87 1.33 -1.84", "O -1.06 4.30 -2.16", "O -4.70 7.46 -2.17", "H -6.66 0.39 -1.77", "Si -4.27 3.84 -4.14", "O -3.22 -1.84 -1.84", "H 3.49 1.30 -1.82", "O 0.91 0.04 -3.87", "Si -6.59 2.06 -3.26", "O -2.81 3.19 -3.93", "Si -0.55 0.66 -4.12", "H -2.86 -2.72 -1.69", "H -1.09 6.87 -1.65", "Si -4.94 6.79 -3.63", "Si 2.46 0.44 -3.61", "Si -2.88 -1.12 -3.26"]}, "run_times": ["the ground state of a slab in VASP, in PBEsol and then r²SCAN and then HSE06, with its answer to a field (128 atoms): 966 s on 16 vCPUs (AMD EPYC).", "a core hole of a slab in VASP, in PBEsol and then r²SCAN and then HSE06, 3 runs (128 atoms): 732 to 1,044 s each on 16 vCPUs (AMD EPYC, Intel Xeon)."]}